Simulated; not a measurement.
{"formula": "VS3", "space_group": "P2_1/m", "property": "magnetic ground state among collinear orders", "method": {"name": "r²SCAN+rVV10", "program": "dft", "known_error": "On insulators without a U in our tests, it told rightly whether a magnet has a net moment or is an antiferromagnet in 124 of 135, missed measured ordered moments by 0.4 μB on average, and gave an order to 9 of 22 that really have none. Its competing phases and elements may have used one too. Put on one zero, their energies agreed within 0.13 meV per atom in nine of ten, but about one magnetic run in fifty ended in another state."}, "notes": ["The moments are spins alone, and a site's is that within a sphere whose radius is about 0.4 of its atom's shortest bond.", "Without a U, the gap in r²SCAN+rVV10 of a compound with moments on an open d shell can be several times too narrow."], "caution": "Some of these results are doubtful; see the notes after them.", "structure": {"cell": {"a": 4.859, "b": 3.341, "c": 8.851, "beta": 97.57}, "sites": [["V", "2e", 0.2143, 0.25, 0.3495], ["S", "2e", 0.0349, 0.25, 0.8182], ["S", "2e", 0.6263, 0.25, 0.8242], ["S", "2e", 0.7382, 0.25, 0.4535]], "relaxed_in": "r²SCAN+rVV10", "starting_structure": "a calculated one from the Alexandria database"}, "values": {"magnetic_order": "antiferromagnetic", "kind_of_order_is_decided_in_this_method": true, "net_moment_μB_per_formula_unit": 0.0, "site_moments_μB": {"V": [1.07, -1.07]}, "list_of_orders": [{"order": "the ground state's order (spins opposed in all of the V–V pairs at 3.40 Å, half at 3.96 Å, all at 4.86 Å and half at 6.41 Å)", "energy_meV_per_magnetic_atom": -25}, {"order": "spins opposed in all of the V–V pairs at 3.40 Å, half at 3.96 Å, half at 4.86 Å and half at 6.41 Å", "energy_meV_per_magnetic_atom": -22}, {"order": "spins opposed in half of the V–V pairs at 3.40 Å, half at 3.96 Å, all at 4.86 Å and 3/4 at 6.41 Å", "energy_meV_per_magnetic_atom": -22}, {"order": "spins opposed in all of the V–V pairs at 3.40 Å, half at 3.96 Å, none at 4.86 Å and half at 6.41 Å", "energy_meV_per_magnetic_atom": -19.0}, {"order": "parallel spins", "energy_meV_per_magnetic_atom": 0}]}, "ground_state": {"method": "r²SCAN+rVV10", "program": "dft", "energy_above_hull_meV_per_atom": 23}, "notes_on_the_results": {"notes": ["By their coarse meshes of k-points, the list's energies can be several meV off.", "Learned potentials relaxed some other structures of this formula and put them higher, and DFT didn't calculate them, so one may still be lower.", "Spins are opposed in all of the V–V pairs at 3.34 Å and in half at 3.96 Å. The spins form alternating (110) layers, 2.7 Å apart.", "This is the lowest state found from 18 collinear starts. The list's distances and energies, per V, are from rougher runs with fewer k-points, on the structure relaxed from parallel spins. With the two compared states relaxed and with the full k-points, this state lies 36 meV per V below parallel spins. The list leaves out further states, from −5.0 up."]}}